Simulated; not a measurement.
{"material": "amorphous Ga₀.₈Ta₀.₂O₁.₇ on monolayer WS₂", "family": "amorphous insulators on monolayer channels", "design": {"channel": "WS2", "host": "Ga", "guest": "Ta", "share": 0.2, "nitrogen": 0}, "what": "one periodic stack of amorphous Ga₀.₈Ta₀.₂O₁.₇ and monolayer WS₂, with two interfaces", "formula": "Ga37Ta9W12H8O82S24", "method": "A stack is periodic, with one perfect trigonal prismatic sheet of 12 formula units between the two faces of a film of the insulator. The film was melted and quenched alone by the learned potential PET-MAD, with every mass set to 25 u, and four hydrogens on each face, which extra anions balance (two H₂O in an oxide). Restraints kept it within 21 Å, the anions apart, and each hydrogen on an anion near its face. That potential, with D3's dispersion, laid the sheet on the film and set the stack's height. Then r²SCAN+rVV10 relaxed its atoms for up to about eight steps at Γ, and r²SCAN at one other k-point lined up the sheet and the film's middle by the potentials at their atoms. The insulator's edges are medians over 6 cells of the glass alone, which PET-MAD quenched and r²SCAN relaxed. They are from PBE0 with 1/ε∞ of exact exchange, in one snapshot of PET-MAD's zero-point and 300 K vibrations. The sheet is cut from the 2H crystal, as r²SCAN+rVV10 relaxes that. Its edges are the free sheet's in HSE06, each moved as spin–orbit coupling moves r²SCAN's. The code is our DFT code, but for the crystal, the spin–orbit shifts and the glass's ε∞, which are VASP's.", "check_against_measurements": {"summary": "This method failed its check, against 20 barriers for holes by photoemission on MoS₂ and WS₂ of one or more layers. A change of insulator was 1.31 eV off (root mean square), where 0.5 was allowed and predicting no change gives 1.28. The values were 1.0 eV off, and the worst, one each of TiO₂ and ZnO, 2.5 eV. Three changes of channel on silica were 0.95 eV off, against 0.57. Six conduction edges by internal photoemission were from 0.4 eV too low to 1.4 eV too high. These figures are from before hydrogen was tethered to the anions in the melt. The channel's gap, which the barrier for electrons subtracts, is unchecked, as are the density, the permittivity and the bonds.", "properties": {}}, "caveats": ["The barriers rest on the dipoles of the film's faces, which the potential and the assumed amount of hydrogen set, and the standard errors leave that out. The potential feels no long-range field, and nothing keeps a film unpolarised. So a stack's barriers are for the film's middle, between faces whose own can differ by 2 eV. An insulator that is grown on a sheet may meet it quite differently, and its screening of the sheet's gap isn't included.", "A stack has a gap if r²SCAN gives it over 0.3 eV at its one k-point. The others are averaged in, and the mean is unsound if they are the majority.", "By our own rule, a cell is partly crystallised if its cations' strongest Bragg peak is over half a perfect crystal's. Glassy ones have 0.15 to 0.4 of it, and some lie between.", "The hybrid's gaps of these glasses can miss those of real films by about 2 eV either way. Silica's is 9.9 eV against a measured 8.9 (Afanas'ev and Stesmans, 2000).", "The quick quench leaves defects in some films, such as molecules of water, or silicon with under four anions."], "this_stack": {"electron_barrier_ev": 0.381, "hole_barrier_ev": 2.997, "r2scan_gap_at_one_k_point_ev": 2.202}, "mean_of_all_stacks": {"electron_barrier_ev": 0.358, "hole_barrier_ev": 3.028, "percent_with_a_gap": 100.0}, "partly_crystallised": false, "strongest_bragg_peak_of_the_cations": 0.223, "closest_pair_across_without_hydrogen": {"atoms": "S–O", "angstrom": 2.95}, "hydrogens_on_no_anion": 0, "oxygens_with_two_or_more_hydrogens": 1, "quench_ps": 15.3, "structure_from_learned_potential": {"lattice_angstrom": [[10.97, 0.0, 0.0], [-5.485, 9.5, 0.0], [0.0, 0.0, 25.953]], "sites_fractional": [["W", 0.1725, 0.693, 0.0577], ["S", 0.8395, 0.3607, 0.9979], ["S", 0.8397, 0.3606, 0.1185], ["W", 0.3397, 0.0264, 0.0579], ["S", 0.0051, 0.6932, 0.9979], ["S", 0.0068, 0.6935, 0.1183], ["W", 0.172, 0.193, 0.0588], ["S", 0.8385, 0.8597, 0.9985], ["S", 0.84, 0.8609, 0.1189], ["W", 0.3392, 0.5264, 0.0585], ["S", 0.0061, 0.1932, 0.9981], ["S", 0.0059, 0.1943, 0.1188], ["W", 0.5068, 0.8612, 0.0582], ["S", 0.1734, 0.5259, 0.9978], ["S", 0.1725, 0.527, 0.1183], ["W", 0.5056, 0.3597, 0.0588], ["S", 0.1727, 0.0268, 0.9982], ["S", 0.1729, 0.0263, 0.1182], ["W", 0.673, 0.6943, 0.0592], ["S", 0.3388, 0.3591, 0.9988], ["S", 0.3392, 0.3601, 0.1189], ["W", 0.8396, 0.0272, 0.0586], ["S", 0.507, 0.6949, 0.9993], ["S", 0.5054, 0.694, 0.1188], ["W", 0.6729, 0.1938, 0.0582], ["S", 0.3404, 0.8604, 0.9975], ["S", 0.3393, 0.8588, 0.1173], ["W", 0.8396, 0.5269, 0.0585], ["S", 0.5062, 0.1943, 0.998], ["S", 0.5058, 0.193, 0.1183], ["W", 0.0058, 0.8597, 0.0584], ["S", 0.6721, 0.528, 0.9993], ["S", 0.6729, 0.5266, 0.119], ["W", 0.0059, 0.3599, 0.0582], ["S", 0.6734, 0.0274, 0.998], ["S", 0.6724, 0.0275, 0.1186], ["Ta", 0.7951, 0.1179, 0.7334], ["O", 0.5684, 0.8832, 0.8812], ["O", 0.4551, 0.5449, 0.9026], ["Ga", 0.7375, 0.2948, 0.4703], ["Ta", 0.7384, 0.4018, 0.8328], ["Ga", 0.5598, 0.7238, 0.8615], ["Ta", 0.8768, 0.7217, 0.356], ["Ga", 0.0197, 0.474, 0.5318], ["O", 0.4768, 0.9302, 0.6039], ["Ga", 0.925, 0.2161, 0.6208], ["O", 0.6383, 0.6966, 0.7617], ["Ga", 0.7528, 0.0119, 0.4666], ["O", 0.6094, 0.2785, 0.6391], ["O", 0.2555, 0.0016, 0.3028], ["Ga", 0.1981, 0.2098, 0.4337], ["O", 0.9356, 0.2036, 0.7808], ["Ga", 0.3307, 0.4449, 0.8496], ["O", 0.641, 0.1848, 0.8695], ["O", 0.2077, 0.248, 0.272], ["O", 0.6431, 0.0972, 0.4811], ["Ga", 0.5731, 0.0979, 0.6328], ["O", 0.6729, 0.4691, 0.8859], ["O", 0.9872, 0.854, 0.5659], ["O", 0.7735, 0.689, 0.5029], ["O", 0.203, 0.8352, 0.6324], ["O", 0.1029, 0.4998, 0.7679], ["O", 0.3063, 0.497, 0.3184], ["O", 0.9807, 0.5939, 0.6791], ["Ga", 0.4749, 0.9269, 0.3734], ["O", 0.82, 0.3991, 0.5294], ["Ga", 0.4436, 0.0018, 0.494], ["O", 0.0641, 0.4689, 0.3473], ["Ga", 0.6091, 0.7159, 0.4145], ["O", 0.4587, 0.5825, 0.5282], ["O", 0.6008, 0.1032, 0.3529], ["O", 0.1133, 0.0774, 0.4861], ["O", 0.8665, 0.0067, 0.7069], ["O", 0.4802, 0.3021, 0.355], ["O", 0.0913, 0.679, 0.2675], ["O", 0.8056, 0.0397, 0.3982], ["Ga", 0.0522, 0.4403, 0.417], ["Ga", 0.5142, 0.5212, 0.7445], ["O", 0.5916, 0.2881, 0.785], ["O", 0.7199, 0.7117, 0.8646], ["Ga", 0.5613, 0.0073, 0.8393], ["O", 0.1516, 0.133, 0.3703], ["O", 0.5364, 0.7918, 0.3691], ["Ga", 0.2964, 0.6136, 0.7614], ["O", 0.15, 0.3421, 0.8614], ["Ga", 0.3041, 0.1847, 0.3127], ["Ga", 0.5324, 0.396, 0.6285], ["O", 0.6924, 0.8068, 0.5956], ["O", 0.997, 0.0975, 0.608], ["Ga", 0.3929, 0.2607, 0.5238], ["Ga", 0.6378, 0.7308, 0.5329], ["Ga", 0.3472, 0.6467, 0.3563], ["O", 0.1871, 0.9433, 0.7312], ["O", 0.3283, 0.8128, 0.5178], ["O", 0.9011, 0.3975, 0.8513], ["Ga", 0.0544, 0.1689, 0.5377], ["O", 0.8977, 0.8753, 0.3186], ["O", 0.0956, 0.8182, 0.4757], ["Ga", 0.7337, 0.5108, 0.5302], ["O", 0.8756, 0.0088, 0.5134], ["O", 0.3391, 0.496, 0.725], ["O", 0.6926, 0.6176, 0.3883], ["Ga", 0.3195, 0.4841, 0.5779], ["O", 0.9575, 0.1879, 0.3267], ["Ga", 0.2201, 0.3411, 0.6854], ["Ga", 0.3179, 0.5227, 0.4719], ["O", 0.4787, 0.2363, 0.2638], ["O", 0.3851, 0.6246, 0.8222], ["Ta", 0.1254, 0.3509, 0.2964], ["O", 0.2489, 0.2975, 0.544], ["Ga", 0.5979, 0.257, 0.317], ["O", 0.9548, 0.8464, 0.6639], ["O", 0.5493, 0.4104, 0.5584], ["O", 0.3789, 0.2751, 0.4535], ["Ga", 0.6271, 0.2986, 0.7144], ["Ta", 0.9698, 0.872, 0.4897], ["O", 0.8061, 0.3127, 0.7271], ["Ta", 0.3527, 0.9446, 0.7429], ["Ga", 0.9895, 0.4538, 0.7101], ["O", 0.1575, 0.1711, 0.7158], ["O", 0.3691, 0.9239, 0.4293], ["O", 0.332, 0.7716, 0.7284], ["O", 0.7526, 0.1283, 0.6531], ["O", 0.3899, 0.9721, 0.8119], ["Ga", 0.8022, 0.1899, 0.3589], ["Ga", 0.5321, 0.4162, 0.414], ["O", 0.9061, 0.8672, 0.4191], ["O", 0.4217, 0.116, 0.5373], ["O", 0.3495, 0.9925, 0.2146], ["O", 0.0404, 0.5564, 0.4652], ["O", 0.8444, 0.5807, 0.3092], ["O", 0.7858, 0.3158, 0.3097], ["O", 0.6573, 0.4051, 0.46], ["Ta", 0.0265, 0.9772, 0.7213], ["Ga", 0.1811, 0.8208, 0.3187], ["Ga", 0.7904, 0.7238, 0.7992], ["Ga", 0.877, 0.9048, 0.6063], ["O", 0.1533, 0.3523, 0.442], ["Ga", 0.2063, 0.7419, 0.4567], ["Ga", 0.9526, 0.0272, 0.3629], ["O", 0.8084, 0.5857, 0.5978], ["O", 0.9504, 0.8897, 0.7829], ["O", 0.6427, 0.0117, 0.7743], ["O", 0.6239, 0.8201, 0.4725], ["Ga", 0.9513, 0.4922, 0.2955], ["O", 0.0581, 0.7513, 0.373], ["O", 0.077, 0.6339, 0.5739], ["O", 0.5016, 0.0875, 0.7035], ["O", 0.8156, 0.5679, 0.7951], ["O", 0.5787, 0.4386, 0.6985], ["O", 0.858, 0.3019, 0.4194], ["O", 0.4303, 0.397, 0.8026], ["O", 0.3135, 0.6232, 0.6209], ["O", 0.9742, 0.2872, 0.5553], ["O", 0.2101, 0.52, 0.5288], ["Ta", 0.2974, 0.7684, 0.5915], ["O", 0.2748, 0.6309, 0.423], ["O", 0.3559, 0.39, 0.6338], ["Ta", 0.9896, 0.7036, 0.6224], ["O", 0.0507, 0.3465, 0.6702], ["O", 0.4543, 0.5353, 0.4244], ["Ga", 0.028, 0.3608, 0.8217], ["O", 0.0447, 0.415, 0.2495], ["O", 0.3335, 0.7988, 0.3298], ["H", 0.1598, 0.6693, 0.2474], ["H", 0.3054, 0.9907, 0.249], ["H", 0.2841, 0.992, 0.1897], ["H", 0.4552, 0.1615, 0.2382], ["H", 0.5175, 0.5105, 0.9127], ["H", 0.6954, 0.5751, 0.88], ["H", 0.4623, 0.3281, 0.8051], ["H", 0.6945, 0.1865, 0.8994]]}, "structure_after_r2scan": {"lattice_angstrom": [[10.97, 0.0, 0.0], [-5.485, 9.5, 0.0], [0.0, 0.0, 25.953]], "sites_fractional": [["W", 0.1334, 0.6973, 0.0566], ["S", 0.8014, 0.365, 0.9974], ["S", 0.8018, 0.3655, 0.1185], ["W", 0.3007, 0.0319, 0.0573], ["S", 0.9663, 0.6981, 0.9967], ["S", 0.9686, 0.6982, 0.118], ["W", 0.1341, 0.1981, 0.0583], ["S", 0.8005, 0.8652, 0.9976], ["S", 0.8021, 0.8658, 0.1187], ["W", 0.3013, 0.5319, 0.0579], ["S", 0.9678, 0.1979, 0.9975], ["S", 0.9678, 0.1988, 0.1188], ["W", 0.4683, 0.8658, 0.0576], ["S", 0.1346, 0.5303, 0.9967], ["S", 0.1345, 0.5326, 0.118], ["W", 0.4672, 0.3651, 0.0584], ["S", 0.1337, 0.032, 0.9972], ["S", 0.1344, 0.0311, 0.1184], ["W", 0.6344, 0.6995, 0.0586], ["S", 0.3, 0.3639, 0.998], ["S", 0.3006, 0.3654, 0.1189], ["W", 0.8013, 0.0321, 0.0582], ["S", 0.4684, 0.6999, 0.9981], ["S", 0.4671, 0.6992, 0.1187], ["W", 0.6347, 0.199, 0.0581], ["S", 0.3017, 0.8655, 0.9965], ["S", 0.2991, 0.863, 0.1164], ["W", 0.8014, 0.5318, 0.0579], ["S", 0.4683, 0.1996, 0.9974], ["S", 0.4673, 0.198, 0.1183], ["W", 0.9676, 0.8649, 0.0578], ["S", 0.6342, 0.5328, 0.9987], ["S", 0.6348, 0.5319, 0.1188], ["W", 0.968, 0.3648, 0.0579], ["S", 0.6354, 0.033, 0.9975], ["S", 0.6342, 0.0321, 0.1186], ["Ta", 0.8023, 0.1124, 0.7322], ["O", 0.57, 0.8837, 0.8819], ["O", 0.4613, 0.5465, 0.9037], ["Ga", 0.7456, 0.2942, 0.4704], ["Ta", 0.7493, 0.3982, 0.8324], ["Ga", 0.5663, 0.7257, 0.8645], ["Ta", 0.8857, 0.7235, 0.3566], ["Ga", 0.0283, 0.4741, 0.5316], ["O", 0.4838, 0.9238, 0.6017], ["Ga", 0.9344, 0.2151, 0.6202], ["O", 0.6583, 0.6958, 0.7543], ["Ga", 0.7599, 0.0114, 0.4667], ["O", 0.6175, 0.2722, 0.6373], ["O", 0.2735, 0.0049, 0.3042], ["Ga", 0.2074, 0.2108, 0.4338], ["O", 0.9445, 0.1988, 0.7787], ["Ga", 0.3454, 0.4449, 0.8491], ["O", 0.6447, 0.1832, 0.8695], ["O", 0.2168, 0.2475, 0.2723], ["O", 0.6509, 0.0968, 0.4817], ["Ga", 0.5802, 0.0908, 0.6314], ["O", 0.6843, 0.4618, 0.8875], ["O", 0.9976, 0.8554, 0.5665], ["O", 0.7827, 0.6894, 0.5032], ["O", 0.2139, 0.8303, 0.6325], ["O", 0.1139, 0.4954, 0.7672], ["O", 0.3138, 0.4895, 0.3229], ["O", 0.9883, 0.5902, 0.6793], ["Ga", 0.4834, 0.9262, 0.3727], ["O", 0.8289, 0.3989, 0.5292], ["Ga", 0.4509, 0.0008, 0.4937], ["O", 0.0745, 0.4716, 0.348], ["Ga", 0.6167, 0.7152, 0.415], ["O", 0.4687, 0.5856, 0.5296], ["O", 0.6089, 0.1038, 0.3531], ["O", 0.1236, 0.0781, 0.4865], ["O", 0.8748, 0.0028, 0.7042], ["O", 0.4897, 0.3029, 0.355], ["O", 0.1009, 0.6815, 0.2682], ["O", 0.8114, 0.0378, 0.3983], ["Ga", 0.0613, 0.4398, 0.4174], ["Ga", 0.527, 0.5194, 0.7433], ["O", 0.6047, 0.2844, 0.7838], ["O", 0.7248, 0.714, 0.8628], ["Ga", 0.5675, 0.0073, 0.8386], ["O", 0.1591, 0.1355, 0.3703], ["O", 0.5433, 0.7897, 0.3695], ["Ga", 0.3078, 0.6101, 0.7607], ["O", 0.164, 0.3364, 0.858], ["Ga", 0.3161, 0.1861, 0.3119], ["Ga", 0.5391, 0.3882, 0.6282], ["O", 0.7047, 0.81, 0.5959], ["O", 0.0096, 0.0994, 0.6071], ["Ga", 0.401, 0.2603, 0.5235], ["Ga", 0.6484, 0.7326, 0.5336], ["Ga", 0.3534, 0.6452, 0.3567], ["O", 0.1939, 0.9397, 0.7303], ["O", 0.3343, 0.813, 0.5169], ["O", 0.9112, 0.3917, 0.8487], ["Ga", 0.0642, 0.1705, 0.537], ["O", 0.9062, 0.876, 0.3188], ["O", 0.1029, 0.8178, 0.4757], ["Ga", 0.7427, 0.5107, 0.5305], ["O", 0.8853, 0.0105, 0.5127], ["O", 0.3499, 0.4911, 0.725], ["O", 0.7015, 0.6177, 0.3887], ["Ga", 0.3296, 0.483, 0.5788], ["O", 0.9653, 0.1878, 0.3274], ["Ga", 0.2291, 0.3378, 0.6853], ["Ga", 0.3273, 0.5246, 0.4732], ["O", 0.49, 0.2403, 0.2632], ["O", 0.4005, 0.624, 0.8206], ["Ta", 0.1342, 0.3491, 0.2973], ["O", 0.259, 0.301, 0.5426], ["Ga", 0.6071, 0.2571, 0.3167], ["O", 0.9658, 0.8454, 0.6644], ["O", 0.5576, 0.4096, 0.5582], ["O", 0.388, 0.2735, 0.453], ["Ga", 0.6363, 0.2923, 0.7131], ["Ta", 0.9788, 0.8729, 0.4905], ["O", 0.8161, 0.308, 0.7254], ["Ta", 0.3589, 0.9386, 0.7408], ["Ga", 0.9996, 0.4506, 0.7099], ["O", 0.1657, 0.1703, 0.7176], ["O", 0.3777, 0.925, 0.4286], ["O", 0.3385, 0.7655, 0.727], ["O", 0.7612, 0.1245, 0.6516], ["O", 0.3977, 0.9707, 0.8093], ["Ga", 0.8097, 0.1898, 0.3591], ["Ga", 0.541, 0.4162, 0.4141], ["O", 0.916, 0.8688, 0.4195], ["O", 0.429, 0.1153, 0.537], ["O", 0.4085, 0.9855, 0.2237], ["O", 0.0492, 0.5567, 0.4652], ["O", 0.8569, 0.5837, 0.3102], ["O", 0.7961, 0.3189, 0.311], ["O", 0.6672, 0.4061, 0.4599], ["Ta", 0.0354, 0.9762, 0.7226], ["Ga", 0.1896, 0.8231, 0.3197], ["Ga", 0.7971, 0.7219, 0.7989], ["Ga", 0.8887, 0.906, 0.6083], ["O", 0.1617, 0.3527, 0.4441], ["Ga", 0.2146, 0.7432, 0.4559], ["Ga", 0.9603, 0.0271, 0.3637], ["O", 0.8184, 0.5858, 0.5976], ["O", 0.9583, 0.8908, 0.784], ["O", 0.652, 0.0082, 0.7745], ["O", 0.6323, 0.8199, 0.4729], ["Ga", 0.962, 0.4936, 0.2957], ["O", 0.0678, 0.754, 0.3743], ["O", 0.0838, 0.6329, 0.5737], ["O", 0.5108, 0.0812, 0.7021], ["O", 0.824, 0.5661, 0.7962], ["O", 0.5832, 0.4282, 0.6978], ["O", 0.8669, 0.3006, 0.42], ["O", 0.4507, 0.4014, 0.8032], ["O", 0.3226, 0.6191, 0.6227], ["O", 0.9846, 0.2883, 0.5548], ["O", 0.222, 0.5272, 0.5308], ["Ta", 0.3035, 0.7599, 0.5903], ["O", 0.2843, 0.6313, 0.424], ["O", 0.3626, 0.3827, 0.6333], ["Ta", 0.9988, 0.7027, 0.6236], ["O", 0.0611, 0.3449, 0.6694], ["O", 0.4638, 0.5349, 0.4263], ["Ga", 0.039, 0.3546, 0.8204], ["O", 0.0562, 0.4161, 0.2507], ["O", 0.3397, 0.7964, 0.3305], ["H", 0.1695, 0.6767, 0.2462], ["H", 0.3519, 0.9876, 0.2535], ["H", 0.3479, 0.9614, 0.1942], ["H", 0.473, 0.165, 0.2384], ["H", 0.5224, 0.5147, 0.9177], ["H", 0.7047, 0.5623, 0.883], ["H", 0.4759, 0.3274, 0.8049], ["H", 0.6853, 0.1809, 0.9024]]}, "definitions": "The barrier for holes is the channel's valence edge less the insulator's, and that for electrons is the insulator's conduction edge less the channel's. By our own rule, the glass's valence edge passes over one filled level for every 20 anions, which in oxides usually puts it 0.2 to 0.7 eV under the highest, and with nitrogen can put it further. Its conduction edge passes over up to as many empty levels that are spread over fewer than ten atoms.", "run_times": ["r²SCAN and HSE06 on the channel in our DFT code, 2 runs (3 to 12 atoms): 22 to 28 s each on 16 vCPUs (AMD EPYC, Intel Xeon).", "melt, quench and vibrations of the glass with PET-MAD, 6 runs (119 atoms): 1,304 to 4,100 s each on 4 vCPUs (AMD EPYC, Intel Xeon).", "r²SCAN relaxation of the glass in our DFT code, 6 runs (119 atoms): 457 to 924 s each on 16 vCPUs (AMD EPYC, Intel Xeon).", "levels of the glass in our DFT code, once with HSE06 and twice with dielectric-dependent PBE0, 6 runs (119 atoms): 410 to 1,255 s each on 16 vCPUs (AMD EPYC, Intel Xeon).", "melt and quench of the film with PET-MAD, 16 runs (136 atoms): 1,053 to 2,653 s each on 4 vCPUs (AMD EPYC, Intel Xeon).", "relaxation of the sheet on the film with PET-MAD and D3, 16 runs (172 atoms): 337 to 1,108 s each on 4 vCPUs (AMD EPYC, Intel Xeon).", "r²SCAN+rVV10 relaxation of the stack in our DFT code, 16 runs (172 atoms): 67 to 192 s each on 16 vCPUs (AMD EPYC, Intel Xeon)."]}